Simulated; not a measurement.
{"formula": "RbSnCl2F", "space_group": "P2_1/m", "property": "relaxed structure and formation energy", "method": {"name": "r²SCAN+rVV10", "program": "dft"}, "notes": ["A learned potential took the relaxation's first steps, and DFT finished it. No distortion of lower symmetry was looked for, except any that an order of spins or orbitals brings, so the crystal may be unstable against one.", "The values with spin–orbit coupling rest on a further run, with no atom moved. All the others leave it out.", "The hull is built from a list of measured and predicted phases of these elements, in the same method. Most of those were relaxed by a learned potential and then loosely by DFT, which in a few left the potential's cell as it was.", "A label such as Cl1 counts that element's sites, in the structure's order.", "The formation energy is relative to bcc Rb, grey Sn, Cl₂ molecules and F₂ molecules.", "The gap of a halide in r²SCAN+rVV10 is typically 25 to 35% too narrow, by our tests."], "values": {"formation_energy_eV_per_atom": -2.052, "energy_above_hull_meV_per_atom": 0, "cohesive_energy_eV_per_atom": 3.61, "band_gap_eV": 3.4, "gap_is_direct": false, "least_direct_gap_eV": 3.65, "density_g_per_cm3": 3.85, "volume_Å3_per_atom": 25.38, "magnetic_order": "none", "formation_energy_with_spin_orbit_eV_per_atom": -2.046, "band_gap_with_spin_orbit_eV": 3.37, "least_direct_gap_with_spin_orbit_eV": 3.63, "dimensions_of_bonding": 3, "is_polar": false, "nearest_neighbours_Å": {"Sn–F": 2.04, "Sn–Cl": 2.83, "Rb–F": 2.84}, "neighbours": {"Rb": "3 F (2 at 2.84 and 1 at 2.89 Å) and 6 Cl at 3.32 to 3.57 Å", "Sn": "1 F at 2.04 Å and 4 Cl at 2.83 Å", "Cl1": "2 Sn at 2.83 Å (94° apart) and 3 Rb (2 at 3.38 and 1 at 3.57 Å)", "Cl2": "2 Sn at 2.83 Å (95° apart) and 3 Rb (1 at 3.32 and 2 at 3.37 Å)", "F": "1 Sn at 2.04 Å and 3 Rb (2 at 2.84 and 1 at 2.89 Å)"}, "shortest_distances_of_other_pairs_Å": {"Sn–Sn": 3.62, "Rb–Sn": 4.0}, "lowest_mixture_of_other_formulas": [{"formula": "Rb3SnCl5", "space_group": "Pnma", "share_of_atoms": 0.6, "formation_energy_eV_per_atom": -1.968, "structure_is_by_analogy": true}, {"formula": "Sn2ClF3", "space_group": "P2_13", "share_of_atoms": 0.4, "formation_energy_eV_per_atom": -2.167, "structure_is_from": "the Materials Project"}], "energy_above_that_mixture_meV_per_atom": -4}, "structure": {"cell": {"a": 7.964, "b": 4.156, "c": 7.996, "beta": 106.48}, "sites": [["Rb", "2e", 0.1624, 0.25, 0.3471], ["Sn", "2e", 0.64, 0.25, 0.1684], ["Cl", "2e", 0.1455, 0.25, 0.8964], ["Cl", "2e", 0.5171, 0.25, 0.6884], ["F", "2e", 0.8209, 0.25, 0.4069]], "relaxed_in": "r²SCAN+rVV10", "before_relaxation": {"source": "a guess, made by putting other elements into another crystal's structure, and relaxing or resizing it with learned potentials", "space_group": "P-1", "cell": {"a": 4.264, "b": 8.136, "c": 8.187, "alpha": 106.83, "beta": 90.09, "gamma": 90.1}, "sites": [["Rb", "2i", 0.2343, 0.336, 0.151], ["Sn", "2i", 0.304, 0.8539, 0.3242], ["Cl", "2i", 0.2605, 0.9842, 0.8081], ["Cl", "2i", 0.2634, 0.3572, 0.6137], ["F", "2i", 0.2675, 0.6784, 0.0888]]}}, "notes_on_the_results": {"notes": ["The crystal's relaxation began in space group P-1 with 10 atoms in the primitive cell, and ended within 0.03 Å of the higher symmetry of space group P2_1/m.", "Through its 4 Cl and 1 F, Sn shares edges with 2 Sn. That count leaves out Rb.", "Another structure of this formula, one built by analogy with a form of KSnCl₂F, in space group P-1, lies 1 meV per atom above the crystal, which counts as a tie, and has nearly the same volume.", "No moments survive from a start with parallel spins.", "The band gap is indirect, from a point near k = (0.49, 0.24, −0.51) to the zone-boundary point k = (0.5, 0, −0.5). The least direct gap lies at the zone-boundary point k = (0.5, 0, −0.5). Here k is in the reciprocal axes of the conventional cell."], "on_the_method": {"known_error": "On compounds with a large volume per atom in our tests, it missed measured formation enthalpies by 0.06 eV per atom and volumes by 1.7% on average. Its competing phases and elements may have used any of our builds. Put on one zero, their energies agreed within 0.13 meV per atom in nine of ten, but about one magnetic run in fifty ended in another state."}}, "run_times": {"relaxation_and_ground_state": ["The learned potential PET-MAD, first guess at the structure, which DFT may not use (10 atoms): 12 s on 4 vCPUs (AMD EPYC).", "r²SCAN+rVV10 single point, 2 runs (10 atoms): 9 s (36 k-points, spin-polarised) and 13 s (24 k-points) on 4 vCPUs.", "r²SCAN+rVV10 relaxation, 3 runs (10 atoms): from 5 s (36 k-points, 2 steps) to 14 s (36 k-points, 10 steps) on 16 vCPUs, summing to 32 s.", "r²SCAN+rVV10 single point with band energies, 3 runs (10 atoms, 36 k-points): from 4 s (bands at 51 k-points) to 9 s (bands at 85 k-points) on 16 vCPUs, summing to 21 s.", "r²SCAN+rVV10 single point with band energies, 2 runs (10 atoms, 36 k-points, bands at 34 k-points): 16 to 17 s each on 4 vCPUs (Intel Xeon).", "r²SCAN+rVV10+SOC single point with band energies (10 atoms, 24 k-points, bands at 13 k-points): 6 s on 16 vCPUs (AMD EPYC).", "Together these used 20 vCPU-minutes."]}}